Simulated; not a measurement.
{"formula": "C7H7MnN7O", "space_group": "Cc", "property": "electric field gradients and quadrupole couplings", "method": {"name": "r²SCAN+rVV10", "program": "dft", "known_error": "In our tests on 74 crystals, none a known magnet or with a U, 83 quadrupole couplings lay typically 10% from the measured ones, but small ones can be far off, and in four salts with nearly degenerate d orbitals Fe's Mössbauer splittings were mostly 1.6 to 3 times too large."}, "notes": ["The gradients are for atoms at rest. Vzz is the tensor's principal value of largest size. A coupling is the size of eQVzz/h, for the isotope's tabulated quadrupole moment Q (Stone, IAEA, INDC(NDS)-0833, 2021). A site's number counts its element's sites in the structure's order.", "The gradients are those of the magnetic state, whose order, uneven filling of the orbitals or slight distortion can give a site a gradient or an asymmetry that the structure's symmetry forbids. Where it makes a site's atoms differ, the largest is given. An NQR line leaves out the hyperfine field of that order, which would split it.", "Our tests had no ²H, and no ¹⁴N in a molecule. Where water or a CH₃, NH₃ or NH₄ group turns, a measured coupling is an average, and can be far smaller.", "The remaining notes are on the crystal's structure and ground state.", "r²SCAN makes azides too stable beside N₂. So an azide can seem stable though the real one would release energy by giving off N₂.", "Without a U, the gap in r²SCAN+rVV10 of a compound with moments on an open d shell can be several times too narrow.", "r²SCAN+rVV10 can choose the wrong magnetic order, or give one to a crystal that really has none."], "caution": "Some of these results are doubtful; see the notes after them.", "values": {"sites": {"Mn": {"Vzz_1e21_V_per_m2": -1.98, "asymmetry": 0.79, "Vzz_axis": "along a (towards a neighbouring N)", "isotope": "55Mn", "quadrupole_coupling_size_MHz": 15.8, "highest_NQR_line_MHz": 4.33}, "C1": {"Vzz_1e21_V_per_m2": 3.92, "asymmetry": 0.04}, "C2": {"Vzz_1e21_V_per_m2": 3.66, "asymmetry": 0.09}, "C3": {"Vzz_1e21_V_per_m2": 3.57, "asymmetry": 0.12}, "C4": {"Vzz_1e21_V_per_m2": 3.38, "asymmetry": 0.75}, "C5": {"Vzz_1e21_V_per_m2": 2.17, "asymmetry": 0.9}, "C6": {"Vzz_1e21_V_per_m2": 0.85, "asymmetry": 0.91}, "C7": {"Vzz_1e21_V_per_m2": 5.3, "asymmetry": 0.31}, "O": {"Vzz_1e21_V_per_m2": -16.1, "asymmetry": 0.12, "isotope": "17O", "quadrupole_coupling_size_MHz": 9.96, "highest_NQR_line_MHz": 2.98}, "N1": {"Vzz_1e21_V_per_m2": -0.87, "asymmetry": 0.24, "isotope": "14N", "quadrupole_coupling_size_MHz": 0.429, "highest_NQR_line_MHz": 0.347}, "N2": {"Vzz_1e21_V_per_m2": 3.95, "asymmetry": 0.12, "isotope": "14N", "quadrupole_coupling_size_MHz": 1.95, "highest_NQR_line_MHz": 1.52}, "N3": {"Vzz_1e21_V_per_m2": 4.61, "asymmetry": 0.19, "isotope": "14N", "quadrupole_coupling_size_MHz": 2.28, "highest_NQR_line_MHz": 1.82}, "N4": {"Vzz_1e21_V_per_m2": -0.76, "asymmetry": 0.19, "isotope": "14N", "quadrupole_coupling_size_MHz": 0.374, "highest_NQR_line_MHz": 0.299}, "N5": {"Vzz_1e21_V_per_m2": -7.82, "asymmetry": 0.22, "isotope": "14N", "quadrupole_coupling_size_MHz": 3.87, "highest_NQR_line_MHz": 3.12}, "N6": {"Vzz_1e21_V_per_m2": 4.2, "asymmetry": 0.14, "isotope": "14N", "quadrupole_coupling_size_MHz": 2.08, "highest_NQR_line_MHz": 1.63}, "N7": {"Vzz_1e21_V_per_m2": 4.38, "asymmetry": 0.34, "isotope": "14N", "quadrupole_coupling_size_MHz": 2.16, "highest_NQR_line_MHz": 1.81}, "H1": {"Vzz_1e21_V_per_m2": 2.87, "asymmetry": 0.01, "isotope": "2H", "quadrupole_coupling_size_MHz": 0.198, "highest_NQR_line_MHz": 0.149}, "H2": {"Vzz_1e21_V_per_m2": 2.85, "asymmetry": 0.03, "isotope": "2H", "quadrupole_coupling_size_MHz": 0.197, "highest_NQR_line_MHz": 0.149}, "H3": {"Vzz_1e21_V_per_m2": 2.84, "asymmetry": 0.06, "isotope": "2H", "quadrupole_coupling_size_MHz": 0.197, "highest_NQR_line_MHz": 0.15}, "H4": {"Vzz_1e21_V_per_m2": 2.72, "asymmetry": 0.03, "isotope": "2H", "quadrupole_coupling_size_MHz": 0.188, "highest_NQR_line_MHz": 0.143}, "H5": {"Vzz_1e21_V_per_m2": 2.76, "asymmetry": 0.06, "isotope": "2H", "quadrupole_coupling_size_MHz": 0.19, "highest_NQR_line_MHz": 0.146}, "H6": {"Vzz_1e21_V_per_m2": 2.75, "asymmetry": 0.03, "isotope": "2H", "quadrupole_coupling_size_MHz": 0.19, "highest_NQR_line_MHz": 0.144}, "H7": {"Vzz_1e21_V_per_m2": 2.82, "asymmetry": 0.02, "isotope": "2H", "quadrupole_coupling_size_MHz": 0.195, "highest_NQR_line_MHz": 0.147}}}, "structure": {"cell": {"a": 11.218, "b": 11.21, "c": 8.487, "beta": 115.63}, "sites": [["Mn", "4a", 0.0006, 0.173, 0.002], ["C", "4a", 0.0941, 0.3964, 0.5924], ["C", "4a", 0.1395, 0.4866, 0.521], ["C", "4a", 0.1601, 0.2878, 0.6313], ["C", "4a", 0.2498, 0.4656, 0.4904], ["C", "4a", 0.2698, 0.2742, 0.597], ["C", "4a", 0.3127, 0.0624, 0.7222], ["C", "4a", 0.35, 0.1632, 0.6388], ["O", "4a", 0.4473, 0.1585, 0.6073], ["N", "4a", 0.0471, 0.0594, 0.3421], ["N", "4a", 0.1018, 0.1153, 0.2762], ["N", "4a", 0.1893, 0.2243, 0.0212], ["N", "4a", 0.2949, 0.2356, 0.1372], ["N", "4a", 0.3133, 0.3617, 0.5265], ["N", "4a", 0.4026, 0.2456, 0.2479], ["N", "4a", 0.4929, 0.5062, 0.4112], ["H", "4a", 0.0097, 0.4102, 0.6204], ["H", "4a", 0.0921, 0.4271, 0.9907], ["H", "4a", 0.1269, 0.2164, 0.6884], ["H", "4a", 0.2143, 0.0285, 0.637], ["H", "4a", 0.2899, 0.466, 0.9366], ["H", "4a", 0.3055, 0.0927, 0.8403], ["H", "4a", 0.3843, -0.0096, 0.7548]], "relaxed_in": "r²SCAN+rVV10", "starting_structure": "a measured one from the Crystallography Open Database"}, "ground_state": {"method": "r²SCAN+rVV10", "program": "dft", "energy_above_hull_meV_per_atom": 319, "magnetic_order": "antiferromagnetic"}, "notes_on_the_results": {"notes": ["By Löwdin's projections, Mn's d orbitals hold 5.23 electrons, and dxy + dx²−y² − (dxz + dyz)/2 − dz² is −0.01, with z along the axis of Vzz. These counts move charge from anions to cations, so they compare only between sites with like neighbours, and to about 0.03 electron. A positive imbalance makes Vzz more positive, but uneven p orbitals, which aren't counted, often outweigh it.", "Where the asymmetry is near 1, Vzz's sign and axis say little."]}, "run_times": {"this_property": ["r²SCAN+rVV10 single point with electric field gradients (46 atoms, 100 k-points, spin-polarised): 2.0 min on 16 vCPUs (AMD EPYC).", "r²SCAN+rVV10 single point (46 atoms, 100 k-points, spin-polarised): 2.8 min on 16 vCPUs (AMD EPYC).", "Together these used 76 vCPU-minutes."]}}